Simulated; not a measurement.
{"formula": "Ru2MnAl", "space_group": "Fm-3m", "property": "Mössbauer parameters", "of": {"nucleus": "99Ru"}, "method": {"name": "r²SCAN", "program": "dft", "known_error": "In our tests its isomer shifts missed 11 measured ones by 0.06 mm/s on average, of a range of 1.9."}, "notes": ["The parameters are for atoms at rest. Velocities are for the γ ray of 89.4 keV. The coupling is eQVzz, for the excited level's tabulated quadrupole moment Q of +231 mb (Stone, IAEA, INDC(NDS)-0833, 2021).", "The hyperfine field rests on the calculated magnetic order, leaves out its orbital and dipolar parts, which can be as large, and isn't given as a value. In our tests on two oxides, with parallel spins, it was 0.9 and 2.9 times the measured one.", "The isomer shift is against Ru metal, from the density at the nucleus by a straight line that is fitted to the measured shifts of 11 sites. Four of those are complex ions, which we calculated in salts of our own choice. We haven't compared this nucleus's calculated couplings with measured ones.", "The gradients are those of the magnetic state, whose order, uneven filling of the orbitals or slight distortion can give a site a gradient or an asymmetry that the structure's symmetry forbids.", "The remaining notes are on the crystal's structure and ground state.", "r²SCAN can give a metal moments that are too large, or that the real one lacks, and can choose the wrong order."], "structure": {"cell": {"a": 5.946}, "sites": [["Ru", "8c", 0.25, 0.25, 0.25], ["Mn", "4a", 0, 0, 0], ["Al", "4b", 0.5, 0.5, 0.5]], "relaxed_in": "r²SCAN", "starting_structure": "a calculated one from the Open Quantum Materials Database"}, "values": {"sites": {"Ru": {"isomer_shift_mm_per_s": -0.24, "quadrupole_coupling_mm_per_s": -0.01, "Vzz_1e21_V_per_m2": -0.14, "asymmetry": 0, "Vzz_axis": "along ⟨111⟩ (along its bonds to Al and Mn)", "contact_hyperfine_field_T": null}}}, "ground_state": {"method": "r²SCAN", "program": "dft", "energy_above_hull_meV_per_atom": 0, "magnetic_order": "antiferromagnetic"}, "notes_on_the_results": {"notes": ["At Ru the calculation gives a contact hyperfine field of size 1.7 T.", "By Löwdin's projections, Ru's d orbitals hold 7.49 electrons, and dxy + dx²−y² − (dxz + dyz)/2 − dz² is 0.00, with z along the axis of Vzz. These counts move charge from anions to cations, so they compare only between sites with like neighbours, and to about 0.03 electron. A positive imbalance makes Vzz more positive, but uneven p orbitals, which aren't counted, often outweigh it.", "The structure's symmetry would allow no gradient at Ru, but the magnetic order, or a distortion too slight to be shown, breaks that symmetry."]}, "run_times": {"this_property": ["r²SCAN single point with electric field gradients, 2 runs (8 atoms, spin-polarised): 17 s (2,048 k-points) and 33 s (4,000 k-points) on 16 vCPUs (AMD EPYC).", "r²SCAN single point (8 atoms, 864 k-points, spin-polarised): 35 s on 4 vCPUs (AMD EPYC).", "Together these used 16 vCPU-minutes."]}}